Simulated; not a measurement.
{"formula": "C16H24CoN2O14S2", "space_group": "P-1", "property": "magnetic ordering temperature, exchange couplings and magnons", "method": {"name": "r²SCAN+rVV10 fit to collinear orders' energies, with a classical Monte Carlo", "program": "The DFT code and UppASD 6.0.2", "known_error": "On insulators in our tests, it came within a quarter of the measured ordering temperature for 8 of 17, and was mostly too high."}, "notes": ["These values belong to the calculated collinear order, which may well not be the real one, and another order would have others.", "The couplings are from the energies of collinear orders, with the relaxed crystal held. 14 runs were made, in cells of up to 118 atoms. The k-meshes have 12 points.", "The remaining notes are on the crystal's structure and ground state.", "Without a U, the gap in r²SCAN+rVV10 of a compound with moments on an open d shell can be several times too narrow.", "r²SCAN+rVV10 can choose the wrong magnetic order, or give one to a crystal that really has none."], "caution": "Some of these results are doubtful; see the notes after them.", "structure": {"cell": {"a": 6.991, "b": 7.547, "c": 11.743, "alpha": 103.96, "beta": 101.6, "gamma": 104.46}, "sites": [["N", "2i", 0.1907, 0.7618, 0.3459], ["H", "2i", 0.0208, 0.8845, 0.1943], ["H", "2i", 0.0536, 0.3772, 0.2779], ["H", "2i", 0.1127, 0.677, 0.9667], ["H", "2i", 0.1193, 0.3789, 0.037], ["H", "2i", 0.1091, 0.1786, 0.4117], ["H", "2i", 0.1835, 0.065, 0.8293], ["H", "2i", 0.3933, 0.8881, 0.5788], ["H", "2i", 0.3904, -0.0062, 0.0943], ["H", "2i", 0.3922, 0.1209, 0.008], ["H", "2i", 0.3806, 0.474, 0.2118], ["H", "2i", 0.4018, 0.5221, 0.8445], ["H", "2i", 0.4549, 0.6935, 0.7131], ["Co", "1a", 0, 0, 0], ["C", "2i", 0.1385, 0.444, 0.3733], ["C", "2i", 0.1703, 0.3337, 0.4487], ["C", "2i", 0.2202, 0.6437, 0.4222], ["C", "2i", 0.2853, 0.4206, 0.5719], ["C", "2i", 0.3318, 0.7331, 0.5442], ["C", "2i", 0.3656, 0.622, 0.6189], ["C", "2i", 0.4441, 0.6694, 0.1096], ["C", "2i", 0.4848, 0.4325, 0.8017], ["O", "2i", 0.0101, 0.2822, 0.0511], ["O", "2i", 0.0405, 0.0238, 0.8321], ["O", "2i", 0.0994, 0.6833, 0.2353], ["O", "2i", 0.2567, 0.9377, 0.3911], ["O", "2i", 0.2931, 0.5698, 0.0194], ["O", "2i", 0.3265, 0.0854, 0.069], ["O", "2i", 0.4589, 0.1554, 0.8719], ["S", "2i", 0.3199, 0.2655, 0.6571]], "relaxed_in": "r²SCAN+rVV10", "starting_structure": "a measured one from the Crystallography Open Database"}, "values": {"curie_temperature_K": null}, "ground_state": {"method": "r²SCAN+rVV10", "program": "dft", "energy_above_hull_meV_per_atom": 266, "magnetic_order": "ferromagnetic", "kind_of_order_is_decided_in_this_method": false}, "notes_on_the_results": {"notes": ["The fit is too poor for any of the figures below to be given as a value. Such a misfit comes from couplings of more than two spins, from orbitals that are filled differently in different orders, or from longer couplings than could be fitted.", "They are fitted to E = −Σ J e·e over pairs of unit vectors, so a positive J favours parallel spins. There are 4 couplings, out to 11.7 Å, which take in those of longer bonds. Of the couplings, 2 are too small to tell from none, and taken as none. The fit misses the energies by 0.00 meV per spin, where those energies span 0.01 meV per spin. The spins are Co 3.0 μB, by the orders' net moments.", "No coupling reaches 0.01 meV, so its spins are as good as free, and there are no values.", "The remaining notes are on the crystal's structure and ground state.", "Its volume ends 6% smaller than in the measured structure from which it began. The calculation leaves out thermal and zero-point expansion.", "The magnetic order is undecided, since the lowest states are too close to rank with confidence."]}, "run_times": {"this_property": ["r²SCAN+rVV10 single point, 14 runs (118 atoms, 12 k-points, spin-polarised): 21 s to 1.7 min each on 16 vCPUs, summing to 11 min."]}}